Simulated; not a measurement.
{"formula": "Zr3PdCu2Al3", "space_group": "P-62m", "property": "optical response and colour of a metal", "method": {"name": "r²SCAN", "program": "dft", "known_error": "In our tests on 21 metals, its reflectance near 633 nm missed the measured one by 4 percentage points in the median, but by 19 to 28 in copper, TiN and AuAl₂, and in an earlier test by 38 in VN."}, "notes": ["The spectrum is that of independent particles, without local fields or spin–orbit coupling. The free electrons' damping isn't calculated, but taken as 0.1 eV. The transitions between bands are smeared by 0.1 eV, and their lifetimes, which would smooth peaks and dips, are left out.", "A reflectance is a flat surface's at normal incidence, and the colour is that of its mirror reflection in daylight. They and ε are means over polarisations. The film is free-standing and has that mean ε, and the sunlight is AM1.5G. The sphere is far smaller than the wavelength, and a value for a range is a mean over photon energy.", "r²SCAN puts the filled d bands of Cu too high, so any transitions from them begin too low, in a true metal by some tenths of an eV.", "The lowest plasmon is taken as the first energy at which ε₁ rises through zero with an ε₂ under 2, or under 5 if that zero is sharp. The strongest peak of energy loss can lie far higher. Over 8 eV ε₁ often grazes zero, so the plasmon can be many eV wide, and another zero could have counted. Its energy hasn't been tested against measurement."], "values": {"unscreened_plasma_energy_of_free_electrons_eV": 2.62, "least_unscreened_plasma_energy_over_polarisations_eV": 2.02, "polarisation_of_plasmon_and_onset": "along c", "lowest_plasmon_eV": 15.67, "interband_onset_eV": null, "reflectance_percent": {"450 nm": 52, "550 nm": 52, "633 nm": 54, "650 nm": 54}, "permittivity_at_633_nm": {"ε1": 0.41, "ε2": 20}, "interband_ε2": {"0.5 eV": 40, "0.75 eV": 43, "1 eV": 37, "1.25 eV": 35, "1.5 eV": 27, "2 eV": 20, "3 eV": 12, "5 eV": 9.2}, "colour_CIELAB": {"L*": 77, "a*": 1, "b*": 0, "C*": 1}, "sunlight_absorbed_by_an_opaque_piece_percent": 44, "daylight_through_a_10_nm_film_percent": 24, "width_of_hyperbolic_range_eV": 0.0, "absorption_of_a_small_sphere_in_water_um2_per_um3": {"400 to 700 nm": 15, "700 to 1350 nm": 5.0}, "mean_interband_ε2_from_800_to_2500_nm": 37}, "structure": {"cell": {"a": 6.586, "c": 4.049}, "sites": [["Zr", "3f", 0.422, 0, 0], ["Pd", "1a", 0, 0, 0], ["Cu", "2d", "1/3", "2/3", 0.5], ["Al", "3g", 0.7505, 0, 0.5]], "relaxed_in": "r²SCAN", "starting_structure": "a calculated one from the Open Quantum Materials Database"}, "ground_state": {"method": "r²SCAN", "program": "dft", "energy_above_hull_meV_per_atom": 0, "magnetic_order": "none"}, "notes_on_the_results": {"notes": ["The free electrons' plasma energy is 2.62 eV (2.0 across c and 3.5 along c). The plasmon is given for light polarised along c, where the crystal conducts best. That polarisation's ε₁ first rises through zero at 1.48 eV, but with an ε₂ of 13 that is too damped to count as a plasmon. The lowest zero that is sharp, or has little loss, is the plasmon at 15.67 eV.", "Up to 8 eV, the mean ε₂ of the transitions between bands has a local peak of 12 at 5.4 eV. For light polarised along c, the ε₂ of the transitions between bands is already over 1 at 0.3 eV, the lowest energy that is looked at, so no onset is given. A clear window, in which it stays under 1 just above the plasmon, is looked for only where the plasmon lies under 5 eV.", "At 633 nm, by axis, ε is −1.7 + 22i across c and 4.5 + 17i along c. Depending on the polarisation, it reflects 57% across c and 48% along c, a contrast of 9 points.", "Between 0.5 and 5 eV, a small sphere of it in water absorbs with its most prominent peak at 4.12 eV, where its cross-section for each volume is 43 μm² per μm³ and ε is 0.14 + 7.5i for the polarisation that absorbs most. The sphere's plasmon needs ε₁ near −3.5 and a small ε₂.", "From 2.63 eV to 3.98 eV, ε₁ is negative for one polarisation and positive for another, and that is the widest of several such stretches. But to count as hyperbolic it has to be larger in size than ε₂ in both, and no such range is 0.05 eV wide. Within that stretch it comes nearest at 3.04 eV, where ε is −4.2 + 13i across c and 3.4 + 10i along c."]}, "run_times": {"this_property": ["r²SCAN single point with independent-particle optics (9 atoms, 539 k-points, 117 bands, k·p interpolation between the k-points): 88 s on 4 vCPUs (AMD EPYC)."]}}